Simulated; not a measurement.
{"formula": "CaPd2Zn", "space_group": "R-3m", "property": "plasma frequency and Fermi velocity", "method": {"name": "r²SCAN", "program": "The DFT code and BoltzTraP2 26.3.1", "known_error": "In our tests on 28 metals, its plasma frequencies missed the measured ones by 13% in the median and were mostly too high, most of all in the magnets Fe and FeSn, at 1.7 and 2.6 times the measured."}, "notes": ["BoltzTraP2 interpolated the bands from 6000 irreducible k-points. The sums over the Fermi surface are at 300 K, without spin–orbit coupling. The plasma frequency is Drude's, unscreened. All electrons are taken to have one mean free path λ, which isn't calculated. Correlations that make electrons heavier are left out."], "structure": {"cell": {"a": 4.372, "c": 14.18}, "sites": [["Ca", "3a", 0, 0, 0], ["Pd", "6c", 0, 0, 0.2052], ["Zn", "3b", 0, 0, 0.5]], "relaxed_in": "r²SCAN", "starting_structure": "a calculated one from the Alexandria database"}, "values": {"plasma_frequency_eV": 5.85, "rms_fermi_velocity_1e5_m_per_s": 8.37, "resistivity_times_mean_free_path_1e-16_ohm_m2": 12.8, "lowest_plasma_frequency_eV": 4.46, "highest_plasma_frequency_eV": 6.43, "resistivity_times_mean_free_path_along_best_axis_1e-16_ohm_m2": 10.6, "resistivity_times_mean_free_path_along_worst_axis_1e-16_ohm_m2": 22.4}, "ground_state": {"method": "r²SCAN", "program": "dft", "energy_above_hull_meV_per_atom": 80, "magnetic_order": "none"}, "notes_on_the_results": {"notes": ["The plasma frequency is 6.43 eV in the ab plane and 4.46 along c, with a root mean square of 5.85. On their own k-mesh, these sums have 0.37 states per eV and atom at the Fermi level.", "The resistivity times λ is 10.6 × 10⁻¹⁶ Ω m² in the ab plane and 22.4 along c, with a harmonic mean of 12.8."]}, "run_times": {"this_property": ["r²SCAN single point with band energies, 6 runs (4 atoms, 675 k-points): from 10 s (bands at 146 k-points) to 27 s (bands at 320 k-points) on 4 vCPUs, summing to 1.9 min.", "r²SCAN single point with band energies, 5 runs (4 atoms, 675 k-points): from 7 s (bands at 786 k-points) to 14 s (bands at 2,000 k-points) on 16 vCPUs, summing to 55 s.", "BoltzTraP2, band interpolation and Boltzmann transport, 4 runs (4 atoms, 3 bands): from 8 s (146 irreducible k-points) to 24 s (2,000 irreducible k-points) on 4 vCPUs, summing to 49 s.", "BoltzTraP2, band interpolation and Boltzmann transport (4 atoms, 3 bands, 6,000 irreducible k-points): 2.8 min on 32 vCPUs (AMD EPYC).", "Together these used 1.9 vCPU-hours."]}}